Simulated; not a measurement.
{"formula": "RbPb2Br5", "space_group": "I4/mcm", "property": "refractive index and optical absorption", "method": {"name": "r²SCAN+rVV10 by independent particles, moved to HSE06's gap, without excitons, local fields, phonons or spin–orbit coupling", "program": "dft", "known_error": "In our tests on 54 crystals with direct gaps over 1.2 eV, it missed the refractive index measured below the gap by 3% on average, while Abbe numbers were about a quarter too high, and absorption near the edge was often only half the measured."}, "notes": ["If p, d or f levels of Pb form a band edge, spin–orbit coupling mixes them, which can brighten a weak or forbidden transition, though not one that parity forbids, and can shrink the spread between polarisations.", "The onsets share the error of HSE06's gap. In our tests on ten halides of Tl or Pb, HSE06 without spin–orbit coupling missed the measured gap by 0.3 eV on average, either way.", "In our tests on five halides of Tl or Pb, HSE06's gap with the coupling was 0.4 to 1.0 eV narrower than the measured one.", "Coordinates of k are in the reciprocal axes of the conventional cell.", "The remaining notes are on the crystal's structure and ground state.", "Without spin–orbit coupling, the gap in r²SCAN+rVV10 of a halide of Tl or Pb is typically about 10% too narrow.", "With spin–orbit coupling a gap in r²SCAN+rVV10 is usually too narrow, so it needn't be nearer the real one than the gap without."], "caution": "Some of these results are doubtful; see the notes after them.", "values": {"refractive_index_at_long_wavelengths": 2.18, "electronic_permittivity": 4.76, "refractive_index_at_589_nm": 2.28, "refractive_index_at_589_nm_by_polarisation": {"across c": 2.31, "along c": 2.22}, "birefringence_at_long_wavelengths": 0.072, "birefringence_at_589_nm": 0.086, "abbe_number": 16, "onset_of_direct_absorption_at_1_per_μm_eV": 4.12, "onset_above_band_gap_eV": 0.3, "onset_of_direct_absorption_at_10_per_μm_eV": 4.3, "direct_absorption_at_589_nm_per_μm": 0, "efficiency_of_an_ideal_solar_cell_0.5_μm_thick_by_direct_absorption_percent": 0.0}, "structure": {"cell": {"a": 8.394, "c": 14.41}, "sites": [["Rb", "4a", 0, 0, 0.25], ["Pb", "8h", 0.1633, 0.6633, 0], ["Br", "4c", 0, 0, 0], ["Br", "16l", 0.1549, 0.6549, 0.3629]], "relaxed_in": "r²SCAN+rVV10", "starting_structure": "a measured one from the Crystallography Open Database"}, "measured": ["The measured optical gap is 3.51 eV, at an unstated temperature, by optical absorption, on a powder, taken here to be of the form with space group I4/mcm (Pradhan et al., Chemical Science, 2022).", "A measured optical gap includes the effect of vibrations, which usually narrow it, by as much as 1 eV in the widest gaps. The exciton's binding lowers it too, and only some calculations include that. It can lie above a calculated one where the gap is indirect or forbidden, or where it is read from a Tauc plot, which depends on the kind of transition that is assumed."], "ground_state": {"method": "r²SCAN+rVV10", "program": "dft", "energy_above_hull_meV_per_atom": 0, "magnetic_order": "none"}, "notes_on_the_results": {"notes": ["Every transition is moved up by 0.48 eV, which makes the least direct gap 3.96 eV, as in HSE06. The band gap in HSE06 is 3.82 eV, and without phonons nothing is absorbed between the two.", "The transition across r²SCAN+rVV10's least direct gap, at the zone-boundary point k = (0, 0, 1), is forbidden or nearly so: its Kane energy 2|p|²/m is under 0.01 eV. The first transition at that point whose mean Kane energy is 1 eV or more lies 0.35 eV higher.", "Some polarisation reaches 1 per μm at 4.09 eV, and at 4.25 eV all of them do, a spread of 0.15 eV. By axis, it is first reached at 4.09 eV across c and 4.25 eV along c.", "Up to 11 eV, the mean ε₂, smoothed, has peaks of 12 at 5.2 eV, 12 at 5.6 eV and 4.2 at 9.4 eV.", "Spin–orbit coupling, which is left out, narrows the least direct gap by 0.62 eV, and may move the onsets by as much."]}, "run_times": {"this_property": ["HSE06 single point with band energies (16 atoms, 16 k-points, bands at 3 k-points): 33 s on 16 vCPUs (AMD EPYC).", "r²SCAN+rVV10 single point with independent-particle optics, 2 runs (16 atoms, 32 k-points): 33 s (1 k-point for the optics, 37 empty bands) and 5.2 min (88 empty bands) on 4 vCPUs (AMD EPYC).", "Together these used 32 vCPU-minutes."]}}